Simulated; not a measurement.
{"formula": "SrY2S4", "space_group": "Pnma", "property": "spin–orbit splittings at the band edges", "method": {"name": "r²SCAN with spin–orbit coupling", "program": "dft", "known_error": "In our tests on 11 semiconductors with no atom heavier than tellurium, r²SCAN's split-off energies were typically 5% under the measured ones (in Carrier and Wei, arXiv:cond-mat/0403409), while its gaps are usually too narrow, and its spin splittings have had only one test against measurement (Sakano et al., arXiv:1205.3005)."}, "notes": ["The bands, and so the gap, were made self-consistent with spin–orbit coupling, with no atom moved.", "The crystal has an inversion, which with time reversal keeps every level twofold, so no band's spins are split.", "The remaining notes are on the crystal's structure and ground state.", "The gap in r²SCAN is typically 20 to 30% too narrow, by our tests."], "values": {"r²SCAN_gap_without_the_coupling_eV": 2.23, "r²SCAN_gap_with_the_coupling_eV": 2.23, "valence_top_at": "Γ", "conduction_bottom_at": "Γ", "valence_spin_splitting_meV": 0, "valence_spin_splitting_coefficient_α_eV_Å": 0, "conduction_spin_splitting_meV": 0, "conduction_spin_splitting_coefficient_α_eV_Å": 0}, "measured": ["Measured: band gap 3.1 eV (orthorhombic)."], "structure": {"cell": {"a": 12.039, "b": 3.992, "c": 14.347}, "sites": [["Sr", "4c", 0.2419, 0.25, 0.162], ["Y", "4c", 0.0666, 0.25, 0.3894], ["Y", "4c", 0.0817, 0.25, 0.8994], ["S", "4c", 0.0866, 0.25, 0.578], ["S", "4c", 0.2933, 0.25, 0.8257], ["S", "4c", 0.3707, 0.25, 0.5275], ["S", "4c", 0.4763, 0.25, 0.2842]], "relaxed_in": "r²SCAN", "starting_structure": "a calculated one from the Materials Project"}, "ground_state": {"method": "r²SCAN", "program": "dft", "energy_above_hull_meV_per_atom": 0, "magnetic_order": "none"}, "notes_on_the_results": {"notes": ["Without the coupling, neither edge is a threefold level that lies clear of the other bands, so no split-off energy is given."]}, "run_times": {"this_property": ["r²SCAN+SOC single point with band energies (28 atoms, 12 k-points, with a search for the band edges over many further k-points): 49 s on 16 vCPUs (AMD EPYC)."]}}